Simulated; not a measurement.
{"formula": "SrIr6Ge3Si", "space_group": "P-6m2", "property": "electric field gradients and quadrupole couplings", "method": {"name": "r²SCAN", "program": "dft", "known_error": "These runs use's own PAW data, which differ from the ground state's."}, "notes": ["The gradients are for atoms at rest. Vzz is the tensor's principal value of largest size. A coupling is the size of eQVzz/h, for the isotope's tabulated quadrupole moment Q (Stone, IAEA, INDC(NDS)-0833, 2021). A site's number counts its element's sites in the structure's order.", "Spin–orbit coupling is left out, which can move the gradients at and beside Ir. In our tests it moved some heavy elements' by next to nothing, and Bi's in Bi₂Se₃ by over half."], "caution": "Some of these results are doubtful; see the notes after them.", "structure": {"cell": {"a": 7.158, "c": 3.881}, "sites": [["Sr", "1a", 0, 0, 0], ["Ir", "3j", 0.5302, 0.4698, 0], ["Ir", "3k", 0.2047, 0.7953, 0.5], ["Ge", "3k", 0.8045, 0.1955, 0.5], ["Si", "1c", "1/3", "2/3", 0]], "relaxed_in": "r²SCAN", "starting_structure": "a guess, made by putting other elements into another crystal's structure, and relaxing or resizing it with learned potentials"}, "values": {"sites": {"Sr": {"Vzz_1e21_V_per_m2": -3.2, "asymmetry": 0.0, "isotope": "87Sr", "quadrupole_coupling_size_MHz": 23.6, "highest_NQR_line_MHz": 3.94}, "Ir1": {"Vzz_1e21_V_per_m2": 12.5, "asymmetry": 0.38, "Vzz_axis": "at right angles to c", "isotope": "191Ir", "quadrupole_coupling_size_MHz": 247, "highest_NQR_line_MHz": 127}, "Ir2": {"Vzz_1e21_V_per_m2": 7.09, "asymmetry": 0.42, "Vzz_axis": "along c", "isotope": "191Ir", "quadrupole_coupling_size_MHz": 140, "highest_NQR_line_MHz": 72.0}, "Ge": {"Vzz_1e21_V_per_m2": 7.11, "asymmetry": 0.74, "isotope": "73Ge", "quadrupole_coupling_size_MHz": 33.7, "highest_NQR_line_MHz": 5.36}, "Si": {"Vzz_1e21_V_per_m2": 1.03, "asymmetry": 0.0}}}, "ground_state": {"method": "r²SCAN", "program": "dft", "energy_above_hull_meV_per_atom": 0, "magnetic_order": "none"}, "notes_on_the_results": {"notes": ["By Löwdin's projections in the DFT code, Ir1's d orbitals hold 8.06 electrons, and dxy + dx²−y² − (dxz + dyz)/2 − dz² is +0.03, with z along the axis of Vzz; Ir2's d orbitals hold 8.10 electrons, and dxy + dx²−y² − (dxz + dyz)/2 − dz² is −0.06, with z along the axis of Vzz. These counts move charge from anions to cations, so they compare only between sites with like neighbours, and to about 0.03 electron. A positive imbalance makes Vzz more positive, but uneven p orbitals, which aren't counted, often outweigh it.", "The gradient at Ir1 and Ir2 is less sure than the known error says.", "At Sr, Ge and Si, a coarser mesh of k-points may change the gradient by up to a quarter, or by 0.04 × 10²¹ V/m² where it is small."]}, "run_times": {"this_property": ["r²SCAN single point with electric field gradients (11 atoms, 1,296 k-points): 2.2 min on 4 vCPUs (Intel Xeon).", "r²SCAN single point with electric field gradients on a coarser k-mesh as a check (11 atoms, 637 k-points): 31 s on 4 vCPUs (Intel Xeon).", "r²SCAN single point (11 atoms, 637 k-points): 46 s on 4 vCPUs (AMD EPYC).", "Together these used 14 vCPU-minutes."]}}